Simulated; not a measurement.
{"formula": "GeS", "space_group": "Imm2", "property": "large polarons", "method": {"name": "r²SCAN+rVV10, by Fröhlich's model and Feynman's solution of it, from the band masses, the Born charges and the vibrations at Γ, with the response to a field in r²SCAN", "program": "dft", "known_error": "In our tests on six simple semiconductors and halides, the electrons' coupling lay within 20% of the value that follows from measurements in five (listed by Devreese, arXiv:cond-mat/0004497) and was half of it in CuCl (whose measured phonon we took from memory), and holes, edges of d or f bands and compounds of Pb, Bi or Po weren't tested."}, "notes": ["Masses are in electron masses, at the polar phonons' energy from each band edge, and α is the Fröhlich coupling. The model leaves out short-range forces, which can trap a carrier whatever its α.", "Here k is in the reciprocal vectors of the cell that is given."], "caution": "Some of these results are doubtful; see the notes after them.", "values": {"electron_frohlich_coupling": 0.49, "electron_polaron_binding_meV": 18, "electron_polaron_mass_m_e": 0.32, "hole_frohlich_coupling": null, "hole_polaron_binding_meV": null, "hole_polaron_mass_m_e": null, "mean_longitudinal_polar_phonon_meV": 37}, "structure": {"cell": {"a": 3.564, "b": 12.023, "c": 4.46}, "sites": [["Ge", "4d", 0, 0.1433, 0], ["S", "4d", 0, 0.3379, 0.136]], "relaxed_in": "r²SCAN+rVV10", "starting_structure": "a calculated one from the Alexandria database"}, "ground_state": {"method": "r²SCAN+rVV10", "program": "dft", "energy_above_hull_meV_per_atom": 80, "magnetic_order": "none"}, "notes_on_the_results": {"notes": ["ε∞ is 8.06 and ε₀ is 12.5, and 1/ε∞ − 1/ε₀, as a mean over directions, is 0.0424. The longitudinal polar modes that screen most lie between 31 and 42 meV.", "Electrons, at the zone-boundary point k = (0, 1, 0): the conductivity mass is 0.29, and α uses ⟨√m⟩² = 0.34. Summed over the polar modes, α is 0.49, and with a mean phonon of 37 meV the length √(ħ/2mω) is 17.2 Å. The polaron is bound by 18.4 meV, and its mass is 0.32. With the band's anisotropy, the coupling is taken to add to the polaron's mass as α = 0.58 would in a round band. By direction and band, the masses run from about 0.15 to 1.1 or more, so one mass stands for them only roughly.", "Holes, at Γ: the conductivity mass is 0.71, and α uses ⟨√m⟩² = 0.83. Summed over the polar modes, α is 0.76, and with a mean phonon of 37 meV the length √(ħ/2mω) is 11.1 Å. The polaron is bound by 28.7 meV, and its mass is 0.83. With the band's anisotropy, the coupling is taken to add to the polaron's mass as α = 0.88 would in a round band. By direction and band, the masses run from about 0.43 to 3.0 or more, so one mass stands for them only roughly. None of these numbers for the holes counts as a value, since in r²SCAN+rVV10 another valley at a point near k = (0, 1, 0.39), or a flat stretch of the band, lies within 0.05 eV of their edge, and the model leaves that out.", "In this method a strain lowers the structure's energy, so it is mechanically unstable, and these values are for it undistorted.", "With so narrow a calculated gap, ε∞ and a light band's mass can be far off, and the polarons' values with them.", "The remaining notes are on the crystal's structure and ground state.", "Another structure of this formula, a measured one (COD 2107064) in space group Pnma, lies 60 meV per atom below the crystal.", "In r²SCAN+rVV10, a gap as narrow as this crystal's is often half the real one, or less."]}, "run_times": {"this_property": ["r²SCAN+rVV10 finite-difference Γ-point phonons with their ground state (4 atoms, 240 k-points): 25 s on 16 vCPUs (Intel Xeon).", "r²SCAN DFPT permittivity and Born charges with their ground state (4 atoms, 240 k-points, further k-points of its own for the field's response): 60 s on 4 vCPUs (Intel Xeon).", "r²SCAN+rVV10 single point with band energies, 3 runs (4 atoms, 240 k-points): from 8 s (bands at 11 k-points) to 10 s (bands at 56 k-points) on 4 vCPUs (Intel Xeon), summing to 28 s.", "Together these used 13 vCPU-minutes."]}}